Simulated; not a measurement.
{"formula": "Ba6Ge2N", "space_group": "P2_1/c", "property": "effective masses", "method": {"name": "r²SCAN without spin–orbit coupling or phonons, as the bare bands' conductivity masses, averaged over each edge's carriers at 300 K", "program": "The DFT code and BoltzTraP2 26.3.1", "known_error": "We have no test on magnets, whose masses depend strongly on the functional."}, "notes": ["A carrier's mass is the harmonic mean over directions.", "The distance to the next band is the least at one k-point, among the states within 0.1 eV of the edge.", "The moments are held in their order, which a real crystal may have lost at 300 K. Another order, even of nearly the same energy, can halve or double a heavy mass.", "The remaining notes are on the crystal's structure and ground state.", "r²SCAN can choose the wrong magnetic order, or give one to a crystal that really has none."], "structure": {"cell": {"a": 7.669, "b": 8.044, "c": 13.432, "beta": 124.77}, "sites": [["Ba", "4e", 0.1335, 0.2107, 0.451], ["Ba", "4e", 0.2355, 0.6828, 0.4485], ["Ba", "4e", 0.3304, 0.0269, 0.2363], ["Ge", "4e", 0.2282, 0.0635, 0.748], ["N", "2a", 0, 0, 0]], "relaxed_in": "r²SCAN", "starting_structure": "a calculated one from the Alexandria database"}, "values": {"electron_mass_mₑ": 1.2, "electron_masses_by_direction_mₑ": {"along b": 0.81, "normal to the ab plane": 0.84, "along a": 15}, "electron_density_of_states_mass_mₑ": 1.5, "effective_density_of_conduction_states_at_300_K_per_cm3": 4.8e+19, "distance_to_the_next_conduction_band_of_its_spin_eV": 0.06, "hole_mass_mₑ": 1.6, "hole_masses_by_direction_mₑ": {"at 16° from the normal to the bc plane": 1.1, "along b": 2.1, "at 16° from c": 2.3}, "hole_density_of_states_mass_mₑ": 3.3, "effective_density_of_valence_states_at_300_K_per_cm3": 1.5e+20, "distance_to_the_next_valence_band_of_its_spin_eV": 0.0}, "ground_state": {"method": "r²SCAN", "program": "dft", "energy_above_hull_meV_per_atom": 0, "magnetic_order": "antiferromagnetic"}, "notes_on_the_results": {"notes": ["The magnetic cell is twice as large as the crystal's primitive cell. That folds the bands, so the next band can be the same one, brought from another wavevector.", "The remaining notes are on the crystal's structure and ground state.", "Each spin is spread over several atoms or lies between them. The spin density's absolute value adds up to 0.97 μB per formula unit, and the moments within atomic spheres, without their signs, to 0.15. The state that counts as parallel spins has a net moment of 1.00 μB per formula unit."]}, "run_times": {"this_property": ["r²SCAN single point with band energies, 7 runs (36 atoms, 30 k-points, spin-polarised): from 1.8 min (bands at 2 k-points) to 30 min (bands at 320 k-points) on 16 vCPUs (Intel Xeon), summing to 95 min.", "BoltzTraP2, band interpolation and Boltzmann transport (36 atoms, 48 bands, 466 irreducible k-points): 20 s on 16 vCPUs (AMD EPYC).", "Together these used 26 vCPU-hours."]}}